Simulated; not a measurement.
{"formula": "Sc2Co12P7", "space_group": "P-6", "property": "surface energy and work function", "of": {"face": "(1 1 -2 0)", "terminations": ["CoP, with P at 0.49 Å beneath it as cut", "Co, with Sc2P at 0.17 Å, Co at 0.31 Å and P at 0.94 Å beneath it as cut"]}, "method": {"name": "r²SCAN on a slab", "program": "dft", "known_error": "In our r²SCAN tests on four faces of Fe and Ni, work functions were 0.25 to 1.0 eV too low, and Fe's mean surface energy matched measurement; other magnets' are untested."}, "notes": ["The slab was started in the crystal's magnetic order, and no other was tried at the face.", "The surface stress is rough: in our test on one face of a metal, it went from 0.8 to 1.9 N/m with the mesh and the thickness.", "The moments are sizes, for each element's outermost atoms, however deep those lie. Each is within a sphere whose radius is about 0.4 of its atom's shortest bond, so a change in that bond at the face changes the value by that alone.", "The cut breaks 18.6 Co–P (2.11 to 2.50 Å), 18.6 Sc–Co (2.85 to 3.14 Å), 16.7 Co–Co (2.51 to 2.63 Å) and 11.2 Sc–P (2.73 to 2.75 Å) bonds per nm², for the two new faces together.", "The slab's two sides differ, so its energy and stress are their means, and any pair of numbers is in the order of the terminations.", "The slab is bare and stoichiometric. A learned potential (PET-OMat) chose its cut and starting positions, from which r²SCAN relaxed it, with its middle held. A reconstruction may have been missed, and no other thickness was tried.", "The remaining notes are on the crystal's structure and ground state.", "r²SCAN puts the magnetic metals Cr, Fe and Co too low in energy beside many of their compounds, so one that has been made can seem unstable, most of all where that element is among its competing phases.", "r²SCAN can give a metal moments that are too large, or that the real one lacks, and can choose the wrong order."], "values": {"mean_surface_energy_J_per_m2": 2.32, "work_function_eV": [4.57, 3.66], "mean_tensile_surface_stress_averaged_over_directions_N_per_m": 0.9, "outer_atoms_move_out_from_slab_middle_A": [{"P": -0.13, "Co": -0.08}, {"Co": -0.06}], "moment_within_spheres_of_topmost_atoms_μB": [{"Co": 1.15}, {"Co": 1.32}], "their_moment_within_spheres_in_the_crystal_μB": [{"Co": 0.27}, {"Co": 0.36}]}, "structure": {"cell": {"a": 8.843, "c": 3.51}, "sites": [["Sc", "1a", 0, 0, 0], ["Sc", "1d", "1/3", "2/3", 0.5], ["Co", "3j", 0.1012, 0.3949, 0], ["Co", "3j", 0.3923, 0.2153, 0], ["Co", "3k", 0.0504, 0.77, 0.5], ["Co", "3k", 0.5351, 0.102, 0.5], ["P", "1e", "2/3", "1/3", 0], ["P", "3j", 0.0802, 0.6291, 0], ["P", "3k", 0.2578, 0.0421, 0.5]], "relaxed_in": "r²SCAN", "starting_structure": "a calculated one from the Materials Project", "slab": {"atoms": 63, "thickness_A": 13.3, "surface_cell": {"a": 3.51, "b": 15.32, "gamma": 90.0}}}, "ground_state": {"method": "r²SCAN", "program": "dft", "energy_above_hull_meV_per_atom": 1, "magnetic_order": "ferromagnetic"}, "notes_on_the_results": {"notes": ["Another cut of this face gives 2.24 J/m², as the mean of its two sides."]}, "run_times": {"this_property": ["The learned potential PET-OMat, first guess at the structure, which DFT may not use (21 atoms): 10 s on 4 vCPUs (Intel Xeon).", "The learned potential PET-OMat, screening and relaxations of candidate slabs, 4 runs: from 46 s to 2.8 min (both of those: at most 96 atoms, 1 face) on 16 vCPUs, summing to 7.4 min.", "r²SCAN relaxation in a fixed cell, with its SCF unconverged, 2 runs (105 atoms, 16 k-points, spin-polarised, cell with vacuum): 3.8 to 6.9 min each on one H100 GPU.", "r²SCAN relaxation in a fixed cell, out of memory (105 atoms, 16 k-points, spin-polarised, cell with vacuum): 8 s on 32 vCPUs (AMD EPYC).", "r²SCAN relaxation in a fixed cell (42 atoms, 55 k-points, spin-polarised, cell with vacuum, 6 steps): 11 s on one H100 GPU.", "r²SCAN single point, 2 runs (spin-polarised): 4.9 min (42 atoms, 112 k-points, cell with vacuum) and 5.4 min (21 atoms, 1,008 k-points) on 16 vCPUs.", "r²SCAN single point (21 atoms, 960 k-points, spin-polarised): 9 s on one H100 GPU.", "r²SCAN relaxation in a fixed cell, 2 runs (63 atoms, 33 k-points, spin-polarised, cell with vacuum): 5.2 min (6 steps) and 7.7 min (9 steps) on 16 vCPUs (AMD EPYC).", "r²SCAN single point, 2 runs (63 atoms, 64 k-points, spin-polarised, cell with vacuum): 5.9 to 7.1 min each on 16 vCPUs (AMD EPYC).", "Together these used 12 vCPU-hours and 11 min of an H100.", "These runs were for 4 cuts of its faces together."]}}